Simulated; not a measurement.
{"formula": "C30H40Br2O2S2", "space_group": "P-1", "property": "Bader charges", "method": {"name": "r²SCAN+rVV10, with Bader's analysis of the density", "program": "our DFT code", "known_error": "In our tests on over 100 crystals, our DFT code's and VASP's mean charges of an element differed by 0.01 e in the median, and by about 0.3 e at most, in perchlorates, where our DFT code's match a calculation with all the electrons."}, "notes": ["Sites are numbered by element in the order of the structure's list, and are given only where an element's atoms differ by 0.05 e or more.", "A Bader charge is not an oxidation state: in a salt it's usually smaller, and in an alloy it also counts how the atoms share the space.", "Our own script averages the atoms' charges, and gives any maximum of the density on a bond between two like atoms of a non-metal or metalloid to those atoms.", "The remaining notes are on the crystal's structure and ground state.", "In a crystal of molecules, the gap in r²SCAN+rVV10 was typically 35 to 45% narrower than by G₀W₀ in our tests."], "structure": {"cell": {"a": 4.507, "b": 7.755, "c": 20.233, "alpha": 97.87, "beta": 93.56, "gamma": 91.56}, "sites": [["C", "2i", 0.0044, 0.4166, 0.2015], ["C", "2i", 0.0071, 0.1911, 0.5614], ["C", "2i", 0.0446, 0.4607, 0.9096], ["C", "2i", 0.0429, 0.7301, 0.1136], ["C", "2i", 0.145, 0.6898, 0.7531], ["C", "2i", 0.1746, 0.8673, 0.7587], ["C", "2i", 0.2018, 0.5507, 0.8584], ["C", "2i", 0.1993, 0.8164, 0.0613], ["C", "2i", 0.2705, 0.0095, 0.0837], ["C", "2i", 0.2871, 0.5047, 0.4485], ["C", "2i", 0.3387, 0.6501, 0.4969], ["C", "2i", 0.3438, 0.9221, 0.7081], ["C", "2i", 0.383, 0.1998, 0.3971], ["C", "2i", 0.4401, 0.7917, 0.6628], ["C", "2i", 0.4452, 0.3538, 0.4507], ["H", "2i", 0.0898, 0.5406, 0.2295], ["H", "2i", 0.0595, 0.7993, 0.0144], ["H", "2i", 0.0986, 0.0621, 0.5544], ["H", "2i", 0.075, 0.9557, 0.7964], ["H", "2i", 0.1144, 0.7918, 0.3932], ["H", "2i", 0.0662, 0.0807, 0.0912], ["H", "2i", 0.159, 0.1996, 0.8739], ["H", "2i", 0.1537, 0.4673, 0.0763], ["H", "2i", 0.117, 0.5054, 0.4084], ["H", "2i", 0.1872, 0.2899, 0.5655], ["H", "2i", 0.1907, 0.4693, 0.9554], ["H", "2i", 0.1975, 0.3465, 0.1833], ["H", "2i", 0.1866, 0.7439, 0.1599], ["H", "2i", 0.145, 0.1924, 0.3815], ["H", "2i", 0.2997, 0.6763, 0.8825], ["H", "2i", 0.3868, 0.4725, 0.8403], ["H", "2i", 0.4047, 0.7485, 0.0501], ["H", "2i", 0.3915, 0.0689, 0.0469], ["H", "2i", 0.406, 0.0301, 0.1311], ["H", "2i", 0.4328, 0.0789, 0.417], ["O", "2i", 0.1887, 0.7998, 0.4961], ["S", "2i", 0.3233, 0.5947, 0.6851], ["Br", "2i", 0.4318, 0.1611, 0.7055]], "relaxed_in": "r²SCAN+rVV10", "starting_structure": "a measured one from the Crystallography Open Database"}, "values": {"mean_charges_e": {"C": 0.04, "H": 0.02, "O": -1.17, "S": 0.22, "Br": -0.09}, "charges_of_unlike_sites_e": {"C1": 0.05, "C2": 0.44, "C3": 0.03, "C4": 0.02, "C5": -0.22, "C6": 0.01, "C7": 0.03, "C8": 0.04, "C9": -0.02, "C10": -0.04, "C11": 0.51, "C12": -0.09, "C13": 0.05, "C14": -0.17, "C15": 0.01, "H1": 0.02, "H2": -0.01, "H3": 0.08, "H4": 0.07, "H5": 0.03, "H6": 0.0, "H7": -0.01, "H8": -0.01, "H9": 0.06, "H10": 0.04, "H11": -0.01, "H12": 0.03, "H13": 0.0, "H14": 0.06, "H15": -0.01, "H16": 0.0, "H17": -0.01, "H18": 0.0, "H19": 0.01, "H20": 0.06}, "mean_basin_volumes_Å3": {"C": 9.2, "H": 6.8, "O": 13.8, "S": 23.8, "Br": 36.8}}, "ground_state": {"method": "r²SCAN+rVV10", "program": "our DFT code", "energy_above_hull_meV_per_atom": 132, "magnetic_order": "none"}, "run_times": {"this_property": ["Our DFT code, r²SCAN+rVV10 single point with Bader charges (76 atoms, 64 k-points): 52 s on 16 vCPUs (Intel Xeon)."]}}